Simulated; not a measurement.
{"formula": "EuNbO3", "space_group": "Imma", "property": "surface energy and work function", "of": {"face": "(0 1 1)", "termination": "half a plane of Nb, with O at 0.87 Å beneath it as cut"}, "method": {"name": "r²SCAN on a slab", "program": "dft", "known_error": "In our r²SCAN tests on four faces of Fe and Ni, work functions were 0.25 to 1.0 eV too low, and Fe's mean surface energy matched measurement; other magnets' are untested."}, "notes": ["The slab was started in the crystal's magnetic order, and no other was tried at the face.", "The surface stress is rough: in our test on one face of a metal, it went from 0.8 to 1.9 N/m with the mesh and the thickness.", "The moments are sizes, for each element's outermost atoms, however deep those lie. Each is within a sphere whose radius is about 0.4 of its atom's shortest bond, so a change in that bond at the face changes the value by that alone.", "The cut leaves half of one plane on each side, and a face that ends in a whole plane can have very different values.", "The cut breaks 21.5 Eu–O (2.54 to 3.05 Å) and 10.8 Nb–O (2.03 Å) bonds per nm², for the two new faces together.", "The slab is bare and stoichiometric. A learned potential (PET-OMat) chose its cut and starting positions, from which r²SCAN relaxed it, with its middle held. A reconstruction may have been missed, and no other thickness was tried.", "The remaining notes are on the crystal's structure and ground state.", "r²SCAN puts Eu's filled 4f levels too high, which narrows the gap of a compound of divalent Eu or closes it, and its volume can be 5% too small.", "Without a U, r²SCAN can turn an insulating oxide or halide with moments into a metal.", "r²SCAN can choose the wrong magnetic order in a metal."], "caution": "Some of these results are doubtful; see the notes after them.", "values": {"surface_energy_J_per_m2": 1.46, "work_function_eV": 3.0, "tensile_surface_stress_averaged_over_directions_N_per_m": 1.2, "outer_atoms_move_out_from_slab_middle_A": {"Nb": -0.52}, "moment_within_spheres_of_topmost_atoms_μB": {"Eu": 6.59}, "their_moment_within_spheres_in_the_crystal_μB": {"Eu": 6.71}}, "structure": {"cell": {"a": 5.668, "b": 7.99, "c": 5.722}, "sites": [["Eu", "4e", 0, 0.25, 0.4931], ["Nb", "4a", 0, 0, 0], ["O", "4e", 0, 0.25, 0.9363], ["O", "8g", 0.25, 0.0339, 0.25]], "relaxed_in": "r²SCAN", "starting_structure": "a measured one from the Crystallography Open Database", "slab": {"atoms": 60, "thickness_A": 14.0, "surface_cell": {"a": 5.67, "b": 9.82, "gamma": 89.9}}}, "ground_state": {"method": "r²SCAN", "program": "dft", "energy_above_hull_meV_per_atom": 22, "magnetic_order": "ferromagnetic", "kind_of_order_is_decided_in_this_method": false}, "notes_on_the_results": {"notes": ["Those differ slightly, which adds to the error of any difference between the runs, and can by itself fail a check.", "Relaxing moves O atoms by up to 1.2 Å, so the values are of a face that has rearranged, and may no longer end as it was cut.", "The remaining notes are on the crystal's structure and ground state.", "The magnetic order is undecided, since the lowest states are too close to rank with confidence."]}, "run_times": {"this_property": ["The learned potential PET-OMat, first guess at the structure, which DFT may not use (10 atoms): 6 s on 4 vCPUs (AMD EPYC).", "The learned potential PET-OMat, screening and relaxations of candidate slabs, 3 runs (at most 96 atoms): from 2.1 min (1 face) to 5.9 min (12 faces) on 16 vCPUs (AMD EPYC), summing to 11 min.", "r²SCAN relaxation in a fixed cell (30 atoms, 49 k-points, spin-polarised, cell with vacuum, 5 steps): 9.3 min on 16 vCPUs (AMD EPYC).", "r²SCAN single point (30 atoms, 100 k-points, spin-polarised, cell with vacuum): 6.7 min on 16 vCPUs (Intel Xeon).", "r²SCAN single point, 6 runs (spin-polarised): from 44 s (10 atoms, 1,700 k-points) to 7.0 min (60 atoms, 60 k-points, cell with vacuum) on 16 vCPUs, summing to 23 min.", "r²SCAN relaxation in a fixed cell, 3 runs (60 atoms, 28 k-points, spin-polarised, cell with vacuum): from 3.2 min (7 steps) to 9.3 min (9 steps) on 16 vCPUs, summing to 21 min.", "Together these used 19 vCPU-hours.", "These runs were for 4 cuts of its faces together."]}}